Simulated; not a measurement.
{"formula": "PaMo4O12", "space_group": "I4/mmm", "property": "magnetic ground state among collinear orders", "method": {"name": "r²SCAN+U (U = 2.7 eV on Mo)", "program": "dft", "known_error": "On oxides and halides with a U in our tests, it told rightly whether a magnet has a net moment or is an antiferromagnet in 158 of 184, missed measured ordered moments by 0.3 μB on average, and gave an order to 10 of 11 that really have none."}, "notes": ["The moments are spins alone, and a site's is that within a sphere whose radius is about 0.4 of its atom's shortest bond. That holds only a third to three quarters of a 4d or 5d ion's spin.", "A label such as O1 counts that element's sites, in the structure's order.", "The values with spin–orbit coupling rest on a further run, with no atom moved and the spins started along c. All the others leave it out.", "The polarisation is averaged over about 0.1 eV.", "Few compounds of Pa have been made, so a missing competing phase is likelier than usual."], "caution": "Some of these results are doubtful; see the notes after them.", "structure": {"cell": {"a": 7.816, "c": 7.384}, "sites": [["Pa", "2a", 0, 0, 0], ["Mo", "8f", 0.25, 0.25, 0.25], ["O", "8h", 0.2915, 0.2915, 0], ["O", "16n", 0, 0.2343, 0.1884]], "relaxed_in": "r²SCAN+U (U = 2.7 eV on Mo)", "starting_structure": "a calculated one from the Alexandria database"}, "values": {"magnetic_order": "ferromagnetic", "kind_of_order_is_decided_in_this_method": false, "net_moment_μB_per_formula_unit": 5.0, "magnetisation_T": 0.26, "site_moments_μB": {"Pa": 0.16, "Mo": 0.75, "O1": -0.13}, "spin_polarisation_at_fermi_level_percent": 100, "whole_band_gap_of_the_insulating_spin_eV": 2.6, "with_spin_orbit": {"sizes_of_spin_moments_μB": {"Pa": 0.15, "Mo": 0.74}, "net_spin_moment_μB_per_formula_unit": 4.98}, "without_it_on_the_same_k_points": {"sizes_of_spin_moments_μB": {"Pa": 0.17, "Mo": 0.74}, "net_spin_moment_μB_per_formula_unit": 5.0}, "list_of_orders": [{"order": "parallel spins", "energy_meV_per_magnetic_atom": 0}, {"order": "spins opposed in none of the Mo–Mo pairs at 3.69 Å, all at 3.91 Å and none at 5.53 Å", "energy_meV_per_magnetic_atom": 4.0}, {"order": "spins opposed in none of the Mo–Mo pairs at 3.69 Å, half at 3.91 Å and half at 5.53 Å", "energy_meV_per_magnetic_atom": 8.8}, {"order": "spins opposed in none of the Mo–Mo pairs at 3.69 Å, 1/4 at 3.91 Å and half at 5.53 Å", "energy_meV_per_magnetic_atom": 11.3}, {"order": "spins opposed in all of the Mo–Mo pairs at 3.69 Å, all at 3.91 Å and none at 5.53 Å (0.5 μB on Mo)", "energy_meV_per_magnetic_atom": 38}]}, "ground_state": {"method": "r²SCAN+U", "program": "dft", "energy_above_hull_meV_per_atom": 120}, "notes_on_the_results": {"notes": ["By their coarse meshes of k-points, the list's energies can be several meV off.", "The magnetic order is undecided, since the lowest states are too close to rank with confidence. One of them has opposed spins and no net moment, and the values are for another. The pairs that O bridges at over 140° are Mo–O–Mo at 3.69 Å (152°) and 3.91 Å (153°).", "This is the lowest state found from ten collinear starts. The list's distances and energies, per Mo, are from rougher runs with fewer k-points, on the structure relaxed from parallel spins. With the two compared states relaxed and with the full k-points, the best other state of short period lies 3.5 meV per Mo higher. An order that turns over less often, as with two layers up and two down, or unevenly, as with one spin in four, lies closer to parallel spins, at +2.3 meV per Mo with the full k-points, but isn't counted as the best other state. The list leaves out further states, from +17.1 up.", "The electrons with a U may settle in several states, and this is the lowest that a search found in this cell.", "It is a half-metal, with its gap in the minority spin.", "The crystal comes out as a metal with its U, which suits insulators: a U favours moments, and an order of charges or orbitals that would open a gap can be missed."]}}